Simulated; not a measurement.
{"formula": "Li9NS3", "space_group": "Pm-3m", "property": "phonon spectrum", "method": {"name": "harmonic phonons by finite displacements in r²SCAN", "program": "The DFT code for the forces and phonopy 4.13 for the interpolation, with our own scripts for the force constants and sums", "known_error": "In our tests of r²SCAN on insulators without moments, the highest optical frequency at Γ, without any longitudinal shift, was typically 1.3% from the measured one (91 crystals) and the entropy at 298 K 1.2% (62), with nine in ten within about 6 and 4%, but one soft polar mode was 30% too low."}, "notes": ["The force constants are from frozen waves at 10 distinct wavevectors, on a superlattice that is at least 21 Å across.", "The LO–TO splitting is from Born charges and ε∞ found by perturbation theory with r²SCAN.", "The sums over the modes are given whether or not the crystal survives to each temperature, and leave out anharmonicity and thermal expansion.", "An instability between the calculated wavevectors could be missed, as could a weak one to a uniform strain.", "The Debye temperature is that of a Debye spectrum with the same mean frequency, and can lie far from the usual one, which rests on the sound waves.", "The dispersion's lines are in the reciprocal axes of the conventional cell, and run from Γ up to the wave that doubles the primitive cell. At ζ = 0 the longitudinal modes have their shift for that direction.", "The remaining notes are on the crystal's structure and ground state.", "The gap in r²SCAN is typically 20 to 30% too narrow, by our tests."], "values": {"has_imaginary_modes": false, "highest_frequency_cm-1": 592, "optical_frequencies_at_gamma_cm-1": [172, 172, 172, 184, 184, 216, 216, 216, 226, 226, 226, 266, 266, 266, 290, 290, 290, 297, 297, 297, 313, 443, 443, 443, 451, 451, 451, 451, 451, 451, 504, 504, 504, 566, 566, 592], "frequencies_at_zone_boundary_cm-1": {"R": [95, 95, 180, 180, 180, 183, 183, 183, 190, 190, 190, 258, 258, 266, 274, 274, 274, 287, 287, 287, 337, 423, 423, 423, 444, 444, 444, 459, 459, 461, 461, 461, 468, 468, 468, 485, 485, 485, 564], "M": [120, 127, 149, 149, 183, 184, 197, 197, 216, 223, 228, 242, 242, 246, 249, 255, 255, 292, 303, 303, 319, 319, 379, 402, 420, 431, 431, 451, 451, 455, 460, 464, 477, 483, 488, 488, 547, 547, 569], "X": [131, 131, 156, 156, 163, 163, 180, 185, 186, 213, 222, 228, 257, 257, 268, 268, 270, 270, 286, 291, 293, 327, 338, 338, 428, 428, 432, 454, 454, 459, 459, 491, 491, 494, 501, 501, 547, 565, 583]}, "dispersion_cm-1": {"(ζ, 0, 0)": {"ζ = 0": [0, 0, 0, 172, 172, 184, 184, 201, 216, 216, 216, 226, 226, 226, 266, 266, 268, 290, 290, 297, 297, 297, 313, 334, 443, 443, 443, 451, 451, 451, 451, 451, 496, 504, 504, 559, 566, 566, 592], "ζ = 1/4": [78, 78, 109, 160, 160, 182, 198, 202, 202, 205, 219, 227, 243, 243, 259, 259, 273, 281, 281, 294, 319, 320, 321, 321, 437, 437, 443, 452, 452, 455, 455, 458, 498, 498, 498, 544, 554, 565, 587], "ζ = 1/2": [131, 131, 156, 156, 163, 163, 180, 185, 186, 213, 222, 228, 257, 257, 268, 268, 270, 270, 286, 291, 293, 327, 338, 338, 428, 428, 432, 454, 454, 459, 459, 491, 491, 494, 501, 501, 547, 565, 583]}, "(ζ, ζ, 0)": {"ζ = 0": [0, 0, 0, 172, 172, 184, 184, 201, 216, 216, 216, 226, 226, 226, 266, 266, 268, 290, 290, 297, 297, 297, 313, 334, 443, 443, 443, 451, 451, 451, 451, 451, 496, 504, 504, 559, 566, 566, 592], "ζ = 1/4": [91, 107, 146, 150, 157, 192, 197, 203, 205, 207, 221, 226, 242, 256, 257, 260, 260, 271, 293, 307, 309, 315, 340, 347, 432, 442, 447, 448, 452, 453, 454, 457, 489, 492, 504, 531, 550, 552, 582], "ζ = 1/2": [120, 127, 149, 149, 183, 184, 197, 197, 216, 223, 228, 242, 242, 246, 249, 255, 255, 292, 303, 303, 319, 319, 379, 402, 420, 431, 431, 451, 451, 455, 460, 464, 477, 483, 488, 488, 547, 547, 569]}, "(ζ, ζ, ζ)": {"ζ = 0": [0, 0, 0, 172, 172, 184, 184, 201, 216, 216, 216, 226, 226, 226, 266, 266, 268, 290, 290, 297, 297, 297, 313, 334, 443, 443, 443, 451, 451, 451, 451, 451, 496, 504, 504, 559, 566, 566, 592], "ζ = 1/4": [109, 109, 140, 140, 184, 193, 195, 208, 208, 214, 214, 243, 243, 250, 256, 257, 257, 272, 286, 286, 342, 342, 343, 362, 436, 445, 446, 446, 449, 449, 455, 455, 484, 497, 497, 530, 530, 544, 578], "ζ = 1/2": [95, 95, 180, 180, 180, 183, 183, 183, 190, 190, 190, 258, 258, 266, 274, 274, 274, 287, 287, 287, 337, 423, 423, 423, 444, 444, 444, 459, 459, 461, 461, 461, 468, 468, 468, 485, 485, 485, 564]}}, "density_of_states": {"bin_width_cm-1": 40, "percent_of_modes": [0, 0, 3, 7, 8, 12, 15, 7, 6, 2, 6, 16, 9, 5, 3]}, "mean_frequency_cm-1": 330, "mean_frequency_by_element_cm-1": {"Li": 362, "N": 408, "S": 211}, "debye_temperature_of_the_mean_frequency_K": 634, "widest_gap_cm-1": 0, "zero_point_energy_meV_per_atom": 61.5, "vibrational_free_energy_meV_per_atom": {"50 K": 61, "100 K": 60, "200 K": 53, "298 K": 38, "600 K": -46, "1000 K": -214}, "vibrational_entropy_J_per_K_mol_atoms": {"50 K": 0.5, "100 K": 3.3, "200 K": 11.3, "298 K": 18.5, "600 K": 33.9, "1000 K": 46.2}, "isochoric_heat_capacity_J_per_K_mol_atoms": {"50 K": 1.7, "100 K": 7.2, "200 K": 15.9, "298 K": 19.9, "600 K": 23.5, "1000 K": 24.4}, "isochoric_specific_heat_at_298_K_J_per_g_K": 1.5, "mean_on_site_force_constant_N_per_m": {"Li": 60, "N": 149, "S": 94}, "rms_displacement_along_one_axis_at_298_K_Å": {"Li": 0.127, "N": 0.083, "S": 0.09}, "rms_displacement_along_one_axis_at_0_K_Å": {"Li": 0.09, "N": 0.059, "S": 0.053}}, "structure": {"cell": {"a": 5.484}, "sites": [["Li", "1a", 0, 0, 0], ["Li", "8g", 0.2835, 0.2835, 0.2835], ["N", "1b", 0.5, 0.5, 0.5], ["S", "3d", 0.5, 0, 0]], "relaxed_in": "r²SCAN", "starting_structure": "a calculated one from the Materials Project"}, "ground_state": {"method": "r²SCAN", "program": "dft", "energy_above_hull_meV_per_atom": 6, "magnetic_order": "none"}, "notes_on_the_results": {"notes": ["The optical frequencies at Γ are without the shift of the longitudinal modes, which takes none above the highest.", "The zone's boundary is listed only where a wave doubles the cell. The softest mode there has 72% of its kinetic energy on S and 28% on Li. S moves furthest.", "The spectrum has no gap wider than 6 cm⁻¹."]}, "run_times": {"this_property": ["r²SCAN single point, 5 runs (13 atoms, 128 k-points): 7 to 21 s each on 4 vCPUs (AMD EPYC), summing to 90 s.", "r²SCAN single point, 41 runs: from 7 s (26 atoms, 64 k-points) to 20 s (52 atoms, 32 k-points) on 16 vCPUs (AMD EPYC), summing to 10 min.", "r²SCAN DFPT permittivity and Born charges with their ground state (13 atoms, 5×5×5 k-mesh, further k-points of its own for the field's response): 7 s on 16 vCPUs (AMD EPYC).", "phonopy, phonon spectrum and thermal properties from given force constants (13 atoms): 3 s on 4 vCPUs (AMD EPYC).", "phonopy, phonon density of states from given force constants (13 atoms): 5 s on 4 vCPUs (AMD EPYC).", "phonopy, phonon dispersion from given force constants (13 atoms): 2 s on 4 vCPUs (AMD EPYC).", "Together these used 2.8 vCPU-hours."]}}